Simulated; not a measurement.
{"formula": "In2(CN2)3", "space_group": "R-3c", "property": "dielectric response", "method": {"name": "r²SCAN perturbation theory, at 0 K", "program": "dft", "known_error": "In our tests against measurements, in r²SCAN, electronic permittivities of main-group and closed-shell compounds were typically 4% too high (65 crystals), and static ones under 20 were 4% off (85, mostly measured at room temperature)."}, "notes": ["The indices and the reflectance, at normal incidence, hold well below the gap and above the vibrations, and the polarisability is by Clausius and Mossotti's relation. A single permittivity is a mean over directions, and the single index and the reflectance follow from the mean electronic permittivity. The principal indices are listed lowest first, and the birefringence is their spread.", "Tensors have x along a and y in the plane of a and b, and a Born tensor is that of the atom at its site's listed position, with a row for each direction of the field.", "The listed frequencies are harmonic, at Γ and transverse, with each degenerate set given once. Stability away from Γ wasn't calculated.", "The remaining notes are on the crystal's structure and ground state.", "The gap in r²SCAN is typically 20 to 30% too narrow, by our tests."], "caution": "Some of these results are doubtful; see the notes after them.", "structure": {"cell": {"a": 6.094, "c": 28.914}, "sites": [["In", "12c", 0, 0, 0.1638], ["C", "18e", 0.303, 0, 0.25], ["N", "36f", 0.0047, 0.3987, 0.9574]], "relaxed_in": "r²SCAN", "starting_structure": "a calculated one from the Alexandria database"}, "values": {"static_permittivity": 8.92, "electronic_permittivity": 3.82, "ionic_permittivity": 5.11, "refractive_index": 1.95, "principal_refractive_indices": [1.74, 1.74, 2.322], "birefringence": 0.583, "reflectance_below_the_gap": 0.104, "electronic_polarisability_Å3_per_formula_unit": 17.9, "static_permittivity_tensor": [[6.27, 0, 0], [0, 6.27, 0], [0, 0, 14.2]], "electronic_permittivity_tensor": [[3.03, 0, 0], [0, 3.03, 0], [0, 0, 5.39]], "born_charges_e": [{"site": "In", "mean": 3.91, "tensor": [[3.37, 0.08, 0], [-0.08, 3.37, 0], [0, 0, 4.99]]}, {"site": "C", "mean": 1.56, "tensor": [[-0.15, 0, 0], [0, 0.47, -1.79], [0, -1.21, 4.37]]}, {"site": "N", "mean": -2.08, "tensor": [[-1.4, -0.05, 1.08], [-0.13, -1.01, -0.64], [0.65, -0.61, -3.85]]}], "infrared_active_frequencies_cm-1": [57, 143, 179, 225, 235, 277, 320, 359, 447, 644, 649, 699, 1347, 2035, 2108], "permittivity_that_each_adds": [0.01, 0.58, 0.42, 0.23, 1.05, 2.11, 0.14, 0.17, 0.0, 0.04, 0.0, 0.04, 0.0, 0.04, 0.25], "other_optical_frequencies_cm-1": [110, 115, 134, 157, 162, 178, 183, 199, 204, 223, 269, 327, 381, 399, 410, 412, 420, 645, 652, 699, 712, 716, 1355, 1369, 1375, 2066, 2257], "highest_polar_longitudinal_frequency_cm-1": 2254}, "ground_state": {"method": "r²SCAN", "program": "dft", "energy_above_hull_meV_per_atom": 0, "magnetic_order": "none"}, "notes_on_the_results": {"notes": ["The k-mesh may be coarse for the vibrations. It wasn't refined further, since a small error in their forces would change the static permittivity by under 4%.", "Of the 5.11 that the ions add to the mean permittivity, 2.11 comes from the vibration at 277 cm⁻¹ (kinetic energy 54% N, 29% In and 17% C), 1.05 from that at 235 cm⁻¹ (68% N, 17% In and 15% C) and 0.58 from that at 143 cm⁻¹ (73% N and 22% C). The polar vibrations' mean frequency, weighted by what each adds and taken over inverse squares, is 231 cm⁻¹.", "The lowest optical vibration's kinetic energy is 74% In and 26% N, and the highest one's 69% C and 31% N.", "The structure's symmetry forbids piezoelectricity."]}, "run_times": {"this_property": ["r²SCAN DFPT Γ-point phonons, permittivity and Born charges with their ground state (22 atoms, 49 k-points, further k-points of its own for the field's response): 2.1 min on 4 vCPUs (AMD EPYC)."]}}